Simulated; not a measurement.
{"formula": "Sc2TiAl3", "space_group": "P6_3/mmc", "property": "electric field gradients and quadrupole couplings", "method": {"name": "r²SCAN", "program": "dft", "known_error": "In our tests on 74 crystals, none a known magnet or with a U, 83 quadrupole couplings lay typically 10% from the measured ones, but small ones can be far off, and in four salts with nearly degenerate d orbitals Fe's Mössbauer splittings were mostly 1.6 to 3 times too large."}, "notes": ["The gradients are for atoms at rest. Vzz is the tensor's principal value of largest size. A coupling is the size of eQVzz/h, for the isotope's tabulated quadrupole moment Q (Stone, IAEA, INDC(NDS)-0833, 2021).", "The gradients are those of the magnetic state, whose order, uneven filling of the orbitals or slight distortion can give a site a gradient or an asymmetry that the structure's symmetry forbids. Where it makes a site's atoms differ, the largest is given. An NQR line leaves out the hyperfine field of that order, which would split it."], "caution": "Some of these results are doubtful; see the notes after them.", "structure": {"cell": {"a": 5.494, "c": 8.653}, "sites": [["Sc", "4f", "1/3", "2/3", 0.051], ["Ti", "2a", 0, 0, 0], ["Al", "6h", 0.8289, 0.6578, 0.25]], "relaxed_in": "r²SCAN", "starting_structure": "a calculated one from the Alexandria database"}, "values": {"sites": {"Sc": {"Vzz_1e21_V_per_m2": 3.08, "asymmetry": 0.01, "isotope": "45Sc", "quadrupole_coupling_size_MHz": 16.4, "highest_NQR_line_MHz": 3.52}, "Ti": {"Vzz_1e21_V_per_m2": 1.83, "asymmetry": 0.04, "isotope": "49Ti", "quadrupole_coupling_size_MHz": 10.9, "highest_NQR_line_MHz": 2.34}, "Al": {"Vzz_1e21_V_per_m2": -2.53, "asymmetry": 0.64, "Vzz_axis": "along c", "isotope": "27Al", "quadrupole_coupling_size_MHz": 8.95, "highest_NQR_line_MHz": 2.51}}}, "ground_state": {"method": "r²SCAN", "program": "dft", "energy_above_hull_meV_per_atom": 42, "magnetic_order": "antiferromagnetic"}, "notes_on_the_results": {"notes": ["By Löwdin's projections, Al's p orbital along the axis of Vzz holds 1.05 electrons, and the two across it 0.79 each on average. These counts move charge from anions to cations, so they compare only between sites with like neighbours, and to about 0.03 electron. In our tests such counts followed large changes of a gradient, but not always those of about 10%.", "At Sc and Ti, a coarser mesh of k-points may change the gradient by up to a quarter, or by 0.04 × 10²¹ V/m² where it is small.", "The remaining notes are on the crystal's structure and ground state.", "DFT often gives a metal weak moments that the real one lacks, so this one's may not be real."]}, "run_times": {"this_property": ["r²SCAN single point with electric field gradients, 2 runs (24 atoms, spin-polarised): 90 s (224 k-points) and 2.8 min (432 k-points) on 16 vCPUs (AMD EPYC).", "r²SCAN single point (24 atoms, 300 k-points, spin-polarised): 2.3 min on 16 vCPUs (AMD EPYC).", "Together these used 1.7 vCPU-hours."]}}